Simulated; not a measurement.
{"formula": "Rb5InBr6", "space_group": "C2/m", "property": "refractive index and optical absorption", "method": {"name": "r²SCAN+rVV10 by independent particles, moved to HSE06's gap, without excitons, local fields, phonons or spin–orbit coupling", "program": "dft", "known_error": "In our tests on 54 crystals with direct gaps over 1.2 eV, it missed the refractive index measured below the gap by 3% on average, while Abbe numbers were about a quarter too high, and absorption near the edge was often only half the measured."}, "notes": ["The onsets rest on HSE06's gap, which is too narrow in such halides, and leave out excitons, which lower a real edge and so take back part of that error. In our tests on five, that gap lay from 1.5 eV under the measured edge of absorption to 0.3 above it.", "Coordinates of k are in the reciprocal axes of the conventional cell.", "The remaining notes are on the crystal's structure and ground state.", "The gap of a halide in r²SCAN+rVV10 is typically 25 to 35% too narrow, by our tests."], "structure": {"cell": {"a": 8.326, "b": 14.422, "c": 8.326, "beta": 109.47}, "sites": [["Rb", "2a", 0, 0, 0], ["Rb", "4g", 0, 0.333, 0], ["Rb", "4h", 0, 0.1666, 0.5], ["In", "2d", 0, 0.5, 0.5], ["Br", "4i", 0.2546, 0, 0.7465], ["Br", "8j", 0.2462, 0.3361, 0.7469]], "relaxed_in": "r²SCAN+rVV10", "starting_structure": "a calculated one from the Alexandria database"}, "values": {"refractive_index_at_long_wavelengths": 1.72, "electronic_permittivity": 2.95, "refractive_index_at_589_nm": 1.76, "birefringence_at_long_wavelengths": 0.001, "birefringence_at_589_nm": 0.001, "abbe_number": 22, "onset_of_direct_absorption_at_1_per_μm_eV": 4.41, "onset_above_band_gap_eV": 0.02, "onset_of_direct_absorption_at_10_per_μm_eV": 4.58, "direct_absorption_at_589_nm_per_μm": 0, "efficiency_of_an_ideal_solar_cell_0.5_μm_thick_by_direct_absorption_percent": 0.0}, "ground_state": {"method": "r²SCAN+rVV10", "program": "dft", "energy_above_hull_meV_per_atom": 21, "magnetic_order": "none"}, "notes_on_the_results": {"notes": ["Every transition is moved up by 0.52 eV, which makes the least direct gap 4.39 eV, as in HSE06. That is also its band gap.", "The transition across r²SCAN+rVV10's least direct gap, at the zone-boundary point k = (0, 0, 0.5), is allowed: its Kane energy 2|p|²/m is 1.64 eV, as a mean over polarisations.", "Some polarisation reaches 1 per μm at 4.39 eV, and at 4.56 eV all of them do, a spread of 0.17 eV. The first polarisation lies perpendicular to the ab plane and the last along b, 90° apart.", "Up to 11 eV, the mean ε₂, smoothed by 0.1 eV, has peaks of 3.7 at 4.9 eV, 5.5 at 6.4 eV, 3.0 at 8.6 eV and 3.3 at 10.5 eV."]}, "run_times": {"this_property": ["HSE06 single point with band energies (12 atoms, 18 k-points, bands at 7 k-points): 22 s on 16 vCPUs (Intel Xeon).", "r²SCAN+rVV10 single point with independent-particle optics (12 atoms, 36 k-points, 129 bands, k·p interpolation between the k-points): 98 s on 4 vCPUs (Intel Xeon).", "r²SCAN+rVV10 single point with independent-particle optics (12 atoms, 36 k-points, 1 k-point for the optics, 37 empty bands): 49 s on 4 vCPUs (Intel Xeon).", "Together these used 16 vCPU-minutes."]}}